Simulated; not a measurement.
{"formula": "ZrCo2RuB", "space_group": "P4/mmm", "property": "Bader charges", "method": {"name": "r²SCAN, with Bader's analysis of the density", "program": "our DFT code", "known_error": "In our tests on over 100 crystals, our DFT code's and VASP's mean charges of an element differed by 0.01 e in the median, and by about 0.3 e at most, in perchlorates, where our DFT code's match a calculation with all the electrons."}, "notes": ["A Bader charge is not an oxidation state: in a salt it's usually smaller, and in an alloy it also counts how the atoms share the space.", "Our own script averages the atoms' charges, and gives any maximum of the density on a bond between two like atoms of a non-metal or metalloid to those atoms.", "Electrons between the atoms, as in an electride, count as an atom's unless the density has a maximum there.", "The remaining notes are on the crystal's structure and ground state.", "r²SCAN puts the magnetic metals Cr, Fe and Co too low in energy beside many of their compounds, so one that has been made can seem unstable, most of all where that element is among its competing phases.", "r²SCAN can give a metal moments that are too large, or that the real one lacks, and can choose the wrong order."], "structure": {"cell": {"a": 3.9, "c": 4.066}, "sites": [["Zr", "1a", 0, 0, 0], ["Co", "2e", 0, 0.5, 0.5], ["Ru", "1c", 0.5, 0.5, 0], ["B", "1d", 0.5, 0.5, 0.5]], "relaxed_in": "r²SCAN", "starting_structure": "a calculated one from the Alexandria database"}, "values": {"mean_charges_e": {"Zr": 1.72, "Co": -0.27, "Ru": -0.73, "B": -0.45}, "mean_basin_volumes_Å3": {"Zr": 12.7, "Co": 12.6, "Ru": 16.9, "B": 7.2}}, "ground_state": {"method": "r²SCAN", "program": "our DFT code", "energy_above_hull_meV_per_atom": 116, "magnetic_order": "antiferromagnetic"}, "run_times": {"this_property": ["Our DFT code, r²SCAN single point with Bader charges (10 atoms, 726 k-points, spin-polarised): 77 s on 4 vCPUs (AMD EPYC)."]}}